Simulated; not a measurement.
{"formula": "Fr2RbAlCl6", "space_group": "Fm-3m", "property": "band gap", "method": {"name": "HSE06, without phonons or spin–orbit coupling, but for the values that name the coupling", "program": "dft"}, "notes": ["The change that spin–orbit coupling makes to the gap is from HSE06 made self-consistent with it.", "The remaining notes are on the crystal's structure and ground state.", "Nearly all the compounds of Fr from which the hull is built are copies of like elements' compounds, so a missing competing phase is likelier than usual."], "values": {"band_gap_eV": 6.06, "gap_type": "direct", "valence_top_at": "Γ", "conduction_bottom_at": "Γ", "least_direct_gap_eV": 6.06, "band_gap_with_spin_orbit_eV": 6.03, "least_direct_gap_with_spin_orbit_eV": 6.03}, "structure": {"cell": {"a": 10.78}, "sites": [["Fr", "8c", 0.25, 0.25, 0.25], ["Rb", "4a", 0, 0, 0], ["Al", "4b", 0.5, 0.5, 0.5], ["Cl", "24e", 0.2839, 0, 0]], "relaxed_in": "r²SCAN+rVV10", "starting_structure": "a guess, made by putting other elements into another crystal's structure, with its cell estimated from like compounds, by learned potentials and a fit to DFT's volumes"}, "ground_state": {"method": "r²SCAN+rVV10", "program": "dft", "energy_above_hull_meV_per_atom": 4, "band_gap_eV": 5.36, "band_gap_with_spin_orbit_eV": 5.34, "magnetic_order": "none"}, "notes_on_the_results": {"on_the_method": {"known_error": "In our tests on 19 halides to which it gave over 6 eV, HSE06 was 2 eV narrower than the measured gap on average."}}, "run_times": {"this_property": ["HSE06 single point with band energies (10 atoms, 16 k-points, bands at 2 k-points): 13 s on 16 vCPUs (Intel Xeon).", "HSE06 single point (10 atoms, 16 k-points): 18 s on 16 vCPUs (Intel Xeon).", "HSE06+SOC single point (10 atoms, 16 k-points): 2.0 min on 32 vCPUs (Intel Xeon).", "Together these used 73 vCPU-minutes."]}}